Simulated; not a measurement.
{"formula": "La8RuRh2Pd", "space_group": "P2/m", "property": "orbital make-up of the electronic states", "method": {"name": "r²SCAN, with Löwdin's projections of the states", "program": "our DFT code", "known_error": "In our tests on 61 crystals, our DFT code and VASP agreed within 0.05 eV on a centre and 1 point on a share nine times in ten, but another choice of orbitals often changes a share by 10 to 60% of itself, and typically moves a centre by 0.1 eV, or by 0.3 for an early metal's d and 0.7 for a metal's p."}, "notes": ["Our DFT code projects the states on free atoms' orbitals, made orthogonal by Löwdin's method, and our own script averages over energy, so counts and shares are approximate.", "A shell's centre is the mean energy of the middle 80% of its filled states, over all its element's atoms, and its marks are the means around their 10% and 90% points. Its count includes its share of the bonds, so a formally empty shell has one too.", "Energies are from the Fermi level, and states are counted down to −12 eV, or −17 for La 5d. A shell may have gaps between its marks, so its centre is a mean and needn't be a level. Weight in a distant band can pull a mark far out, and the centre too.", "Densities of states are of both spins, and are converged to about 5%, except beside narrow peaks and in dips. Those at the Fermi level are averaged over about 0.1 eV, so beside a steep edge they take in its tail.", "The rest of the states lies in shells that aren't named, such as most elements' outer s, or in no orbital, as between the atoms. Most metals' empty p shells aren't projected on, so their neighbours' counts and shares take in part of that weight.", "The d shell of La is wide enough to take in part of the neighbours' states, so its weight in the filled states and at the Fermi level can be too high.", "The f shell of La is empty in the free atom, so its count is mixed in from other states, and its weight in the filled states and at the Fermi level depends much on the projection."], "structure": {"cell": {"a": 6.812, "b": 8.571, "c": 6.843, "beta": 90.18}, "sites": [["La", "2m", 0.2743, 0, 0.6712], ["La", "2n", 0.2828, 0.5, 0.6608], ["La", "4o", 0.2247, 0.2392, 0.1677], ["Ru", "1a", 0, 0, 0], ["Rh", "2l", 0.5, 0.2503, 0.5], ["Pd", "1b", 0, 0.5, 0]], "relaxed_in": "r²SCAN", "starting_structure": "a calculated one from the Alexandria database"}, "values": {"filled_shells": {"La 5d": {"electrons_per_atom": 2.0, "centre_eV": -1.79, "lower_mark_eV": -3.5, "upper_mark_eV": -0.3}, "La 4f": {"electrons_per_atom": 0.2, "centre_eV": -2.11, "lower_mark_eV": -3.4, "upper_mark_eV": -0.2}, "Ru 4d": {"electrons_per_atom": 7.4, "centre_eV": -2.27, "lower_mark_eV": -2.9, "upper_mark_eV": -1.6}, "Rh 4d": {"electrons_per_atom": 8.3, "centre_eV": -2.97, "lower_mark_eV": -3.4, "upper_mark_eV": -2.3}, "Pd 4d": {"electrons_per_atom": 9.2, "centre_eV": -3.97, "lower_mark_eV": -4.1, "upper_mark_eV": -3.5}}, "states_at_the_fermi_level_per_eV_per_atom": 0.91, "mean_states_per_eV_per_atom_in_ranges_from_the_fermi_level": {"−1.5 to 0 eV": 0.67, "−0.3 to 0 eV": 0.76, "0 to 0.3 eV": 1.17, "0 to 1.5 eV": 1.57}, "shares_at_the_fermi_level_percent": {"La 5d": 73, "La 4f": 7, "Rh 4d": 3, "Ru 4d": 2, "Pd 4d": 1, "the rest": 15}, "states_at_the_fermi_level_per_eV_per_atom_of_its_element": {"La 5d": 1.0, "La 4f": 0.097, "Ru 4d": 0.18, "Rh 4d": 0.14, "Pd 4d": 0.085}}, "ground_state": {"method": "r²SCAN", "program": "our DFT code", "energy_above_hull_meV_per_atom": 53, "magnetic_order": "none"}, "notes_on_the_results": {"notes": ["Within 1.5 eV of the Fermi level the density of states, per eV and atom and averaged over about 0.1 eV, is highest (1.99) at +0.90 eV. Within 1.5 eV of the Fermi level it is lowest (0.31) at −0.60 eV."]}, "run_times": {"this_property": ["Our DFT code, r²SCAN single point with density of states (12 atoms, 100 k-points, 800-point k-mesh for the density of states): 65 s on 16 vCPUs (AMD EPYC)."]}}